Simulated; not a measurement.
{"series": "Core levels after a step on bare TiN(100): MMe₃ dissociates at its bond to Me", "what_changes": "the central atom M", "about": "These values are gathered from the members' own records, and the series may have further members that aren't given here. A pair of members is compared in the methods that have both. The methods disagree on it if two put it in opposite orders, each by more than any stated margin, and it's otherwise too close to tell if one is within that margin. Signs are counted likewise. A percentage is null where the mean size is within the margin. Agreement between methods doesn't show that they're right.", "quantities": [{"quantity": "C 1s binding energy from the Fermi level, in eV", "methods_and_checks": ["Plane-wave PAW DFT in VASP 6.6.1, as the difference of total energies with and without a core hole, corrected on a surface for the hole's periodic images. Each functional takes the same structure, which r²SCAN+rVV10 in our DFT code relaxed, mostly from a learned potential's proposal. Each element's binding energies are tied to one measured line, so the functionals' agreement on their size shows little, and it's their changes between members that test them. The runs have a frozen core, and on our test molecules r²SCAN's 2p shifts of Al, Si, P and S were on average 6 to 7% larger than all-electron PySCF's, by up to 0.6 eV, and some metals' were off by as large a share or more. A small shift whose initial- and final-state parts nearly cancel can be off by a larger one. A member with unlike atoms of an element gives the sort that its note names. Unless the quantity names an element, that atom can be of another element from one member to the next, as the one that binds comes first. Outside metals each face has its own zero, its vacuum level, so a change of binding energy between faces includes that of their potentials, and spectra wouldn't show it as it stands. Members can differ in their site and coverage, and their own records have the known errors."], "members": [{"member": "Al (monomer)", "note": "1s of C in CH3, bonded to 3 H, and to Ti of the surface; its own record has a doubt; its sort is unchecked against measurements", "r²SCAN": 283.07, "RPBE": 283.06, "PBEsol": 283.06}, {"member": "Ga", "note": "1s of C in CH3, bonded to 3 H, and to Ti of the surface; its own record has a doubt; its sort is unchecked against measurements", "r²SCAN": 283.08, "RPBE": 283.08, "PBEsol": 283.07}, {"member": "In", "note": "1s of C in CH3, bonded to 3 H, and to Ti of the surface; its sort is unchecked against measurements", "r²SCAN": 282.96, "RPBE": 282.95, "PBEsol": 282.95}], "agreement": {"margin": 0.1, "all methods": {"on_each_member's_sign": {"agree": 3, "disagree": 0}, "on_each_pair's_order": {"agree": 2, "disagree": 0, "too_close_to_tell": 1}}, "RPBE against r²SCAN": {"on_each_member's_sign": {"agree": 3, "disagree": 0}, "on_each_pair's_order": {"agree": 2, "disagree": 0, "too_close_to_tell": 1}, "mean_difference": -0.00667, "mean_absolute_difference_as_percent_of_the_mean_size": 0.0, "mean_absolute_difference_in_changes_between_members_as_percent_of_their_mean_size": null}, "PBEsol against r²SCAN": {"on_each_member's_sign": {"agree": 3, "disagree": 0}, "on_each_pair's_order": {"agree": 2, "disagree": 0, "too_close_to_tell": 1}, "mean_difference": -0.01, "mean_absolute_difference_as_percent_of_the_mean_size": 0.0, "mean_absolute_difference_in_changes_between_members_as_percent_of_their_mean_size": null}}}, {"quantity": "shift from the substrate's own line, of a surface atom that the species has changed, in eV", "methods_and_checks": ["Plane-wave PAW DFT in VASP 6.6.1, as the difference of total energies with and without a core hole, corrected on a surface for the hole's periodic images. Each functional takes the same structure, which r²SCAN+rVV10 in our DFT code relaxed, mostly from a learned potential's proposal. Each element's binding energies are tied to one measured line, so the functionals' agreement on their size shows little, and it's their changes between members that test them. The runs have a frozen core, and on our test molecules r²SCAN's 2p shifts of Al, Si, P and S were on average 6 to 7% larger than all-electron PySCF's, by up to 0.6 eV, and some metals' were off by as large a share or more. A small shift whose initial- and final-state parts nearly cancel can be off by a larger one. A member with unlike atoms of an element gives the sort that its note names. Unless the quantity names an element, that atom can be of another element from one member to the next, as the one that binds comes first. Outside metals each face has its own zero, its vacuum level, so a change of binding energy between faces includes that of their potentials, and spectra wouldn't show it as it stands. Members can differ in their site and coverage, and their own records have the known errors."], "members": [{"member": "Al (monomer)", "note": "2p3/2 of surface Ti bonded to 5 N, and to C of the species; its own record has a doubt; its sort is unchecked against measurements", "r²SCAN": 0.39, "RPBE": 0.28, "PBEsol": 0.24}, {"member": "Ga", "note": "2p3/2 of surface Ti bonded to 5 N, and to C of the species; its own record has a doubt; its sort is unchecked against measurements", "r²SCAN": 0.42, "RPBE": 0.3, "PBEsol": 0.27}, {"member": "In", "note": "2p3/2 of surface Ti bonded to 5 N, and to C of the species; its sort is unchecked against measurements", "r²SCAN": 0.3, "RPBE": 0.24, "PBEsol": 0.24}], "agreement": {"margin": 0.1, "all methods": {"on_each_member's_sign": {"agree": 3, "disagree": 0}, "on_each_pair's_order": {"agree": 0, "disagree": 0, "too_close_to_tell": 3}}, "RPBE against r²SCAN": {"on_each_member's_sign": {"agree": 3, "disagree": 0}, "on_each_pair's_order": {"agree": 0, "disagree": 0, "too_close_to_tell": 3}, "mean_difference": -0.0967, "mean_absolute_difference_as_percent_of_the_mean_size": 26.1, "mean_absolute_difference_in_changes_between_members_as_percent_of_their_mean_size": null}, "PBEsol against r²SCAN": {"on_each_member's_sign": {"agree": 3, "disagree": 0}, "on_each_pair's_order": {"agree": 0, "disagree": 0, "too_close_to_tell": 3}, "mean_difference": -0.12, "mean_absolute_difference_as_percent_of_the_mean_size": 32.4, "mean_absolute_difference_in_changes_between_members_as_percent_of_their_mean_size": null}}}]}